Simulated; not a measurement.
{"formula": "Sr2SnGeSe4", "space_group": "P2/m", "property": "spin–orbit splittings at the band edges", "method": {"name": "r²SCAN with spin–orbit coupling", "program": "dft", "known_error": "In our tests on 11 semiconductors with no atom heavier than tellurium, r²SCAN's split-off energies were typically 5% under the measured ones (in Carrier and Wei, arXiv:cond-mat/0403409), while its gaps are usually too narrow, and its spin splittings have had only one test against measurement (Sakano et al., arXiv:1205.3005)."}, "notes": ["The bands, and so the gap, were made self-consistent with spin–orbit coupling, with no atom moved.", "The crystal has an inversion, which with time reversal keeps every level twofold, so no band's spins are split.", "Coordinates of k are in the reciprocal axes of the conventional cell.", "The remaining notes are on the crystal's structure and ground state.", "The gap in r²SCAN+rVV10 is typically 20 to 30% too narrow, by our tests."], "structure": {"cell": {"a": 7.417, "b": 4.279, "c": 7.427, "beta": 109.4}, "sites": [["Sr", "1a", 0, 0, 0], ["Sr", "1e", 0.5, 0.5, 0], ["Sn", "1f", 0, 0.5, 0.5], ["Ge", "1g", 0.5, 0, 0.5], ["Se", "2m", 0.2542, 0, 0.7387], ["Se", "2n", 0.2633, 0.5, 0.267]], "relaxed_in": "r²SCAN+rVV10", "starting_structure": "a calculated one from the Alexandria database"}, "values": {"r²SCAN_gap_without_the_coupling_eV": 1.26, "r²SCAN_gap_with_the_coupling_eV": 1.23, "valence_top_at": "zone-boundary point k = (0, 0, 0.5)", "conduction_bottom_at": "zone-boundary point k = (0, 0, 0.5)", "valence_spin_splitting_meV": 0, "valence_spin_splitting_coefficient_α_eV_Å": 0, "conduction_spin_splitting_meV": 0, "conduction_spin_splitting_coefficient_α_eV_Å": 0}, "ground_state": {"method": "r²SCAN+rVV10", "program": "dft", "energy_above_hull_meV_per_atom": 126, "magnetic_order": "none"}, "notes_on_the_results": {"notes": ["Without the coupling, neither edge is a threefold level that lies clear of the other bands, so no split-off energy is given."]}, "run_times": {"this_property": ["r²SCAN single point, 2 runs (8 atoms): 8 s (48 k-points) and 16 s (168 k-points) on 4 vCPUs (AMD EPYC).", "r²SCAN single point with band energies, 2 runs (8 atoms, 48 k-points): 14 s (bands at 50 k-points) and 22 s (bands at 110 k-points) on 4 vCPUs (AMD EPYC).", "r²SCAN+SOC single point with band energies (8 atoms, 48 k-points, with a search for the band edges over many further k-points): 12 s on 16 vCPUs (AMD EPYC).", "Together these used 7.2 vCPU-minutes."]}}